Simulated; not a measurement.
{"formula": "MgCo4O8", "space_group": "R3m", "property": "relaxed structure and formation energy", "method": {"name": "r²SCAN+U (U = 2.3 eV on Co)", "program": "dft", "known_error": "On oxides and halides with a U in our tests, it missed measured formation enthalpies by 0.03 eV per atom and volumes by 1% on average. Its competing phases and elements may have used any of our builds. Put on one zero, their energies agreed within 0.13 meV per atom in nine of ten, but about one magnetic run in fifty ended in another state."}, "notes": ["A learned potential took the relaxation's first steps, and DFT finished it. No distortion of lower symmetry was looked for, except any that an order of spins or orbitals brings, so the crystal may be unstable against one.", "The hull is built from a list of measured and predicted phases of these elements, in the same method. Most of those were relaxed by a learned potential and then loosely by DFT, which in a few left the potential's cell as it was.", "The energies of the metals with a U, and of O₂, F₂ and Cl₂, each have a shift that is fitted to measured formation enthalpies.", "A label such as Co1 counts that element's sites, in the structure's order.", "The formation energy is relative to hcp Mg, Co's fitted energy and O₂'s fitted energy.", "Its gap is called direct or indirect in the zone of the magnetic cell, which is twice as large as the crystal's primitive cell and folds its bands.", "In our tests on oxides, the gap in r²SCAN with a U missed measured ones by 0.5 eV on average, and was about as often too wide as too narrow.", "r²SCAN+U can choose the wrong magnetic order, or give one to a crystal that really has none."], "caution": "Some of these results are doubtful; see the notes after them.", "structure": {"cell": {"a": 5.654, "c": 14.442}, "sites": [["Mg", "3a", 0, 0, 0], ["Co", "3a", 0, 0, 0.3773], ["Co", "9b", 0.1633, 0.8367, 0.8347], ["O", "3a", 0, 0, 0.2394], ["O", "3a", 0, 0, 0.7655], ["O", "9b", 0.1514, 0.8486, 0.0953], ["O", "9b", 0.1826, 0.8174, 0.568]], "relaxed_in": "r²SCAN+U (U = 2.3 eV on Co)", "before_relaxation": {"source": "a calculated one from the Materials Project", "space_group": "R3m", "cell": {"a": 5.723, "c": 14.596}, "sites": [["Mg", "3a", 0, 0, 0], ["Co", "3a", 0, 0, 0.3758], ["Co", "9b", 0.1634, 0.8366, 0.834], ["O", "3a", 0, 0, 0.2383], ["O", "3a", 0, 0, 0.7654], ["O", "9b", 0.1527, 0.8473, 0.0944], ["O", "9b", 0.1829, 0.8171, 0.567]]}}, "values": {"formation_energy_eV_per_atom": -1.296, "energy_above_hull_meV_per_atom": 132, "band_gap_eV": 1.28, "gap_is_direct": true, "least_direct_gap_eV": 1.28, "density_g_per_cm3": 4.84, "volume_Å3_per_atom": 10.25, "magnetic_order": "antiferromagnetic", "kind_of_order_is_decided_in_this_method": true, "net_moment_μB_per_formula_unit": 0.0, "dimensions_of_bonding": 3, "is_polar": true, "nearest_neighbours_Å": {"Co–O": 1.82, "Mg–O": 2.02}, "neighbours": {"Mg": "6 O (3 at 2.02 and 3 at 2.05 Å) [MgO₆ octahedron, angles 77 to 102°]", "Co1": "4 O (3 at 1.93 and 1 at 1.99 Å) [CoO₄ tetrahedron, angles 106 to 113°]", "Co2": "6 O at 1.82 to 1.96 Å [CoO₆ octahedron, angles 83 to 97°]", "O1": "4 Co (3 at 1.96 and 1 at 1.99 Å)", "O2": "3 Co at 1.89 Å", "O3": "3 Co (2 at 1.90 and 1 at 1.93 Å) and 1 Mg at 2.02 Å", "O4": "2 Co at 1.82 Å (99° apart) and 1 Mg at 2.05 Å"}, "shortest_distances_of_other_pairs_Å": {"Co–Co": 2.77, "Mg–Co": 2.87}, "lowest_mixture_of_other_formulas": [{"formula": "MgCo2O4", "space_group": "Fd-3m", "share_of_atoms": 0.538, "formation_energy_eV_per_atom": -1.78, "structure_is_from": "the Materials Project"}, {"formula": "Co3O4", "space_group": "Fd-3m", "share_of_atoms": 0.359, "formation_energy_eV_per_atom": -1.309, "structure_is_from": "the Materials Project"}, {"formula": "O2", "share_of_atoms": 0.103}], "energy_above_that_mixture_meV_per_atom": 132}, "notes_on_the_results": {"notes": ["Through its 6 O, Mg shares edges with 6 Co, and corners with 3 Co. Through its 4 O, Co1 shares corners with 3 Mg and 9 Co (Co–O–Co 122°). Through its 6 O, Co2 shares edges with 2 Mg and 4 Co, and corners with 3 Co (Co–O–Co 122°).", "Another structure of this formula, one from the Materials Project in space group C2, lies 38 meV per atom below the crystal. That structure has a formation energy of −1.334 eV per atom and 9.9 Å³ per atom, and is listed with 13 atoms in its primitive cell. On its own mesh of k-points, that structure's gap is 1.5 eV in r²SCAN+U (a full calculation may find another magnetic order, and a gap that differs by about 1 eV).", "Occupations of the d shells' natural orbitals, out of 1 for each spin, with U = 2.3 eV on Co: Co1, majority 0.99 × 3, 0.98 × 2 and minority 0.98 × 2, 0.11 × 2, 0.10; Co2, majority 1.00, 0.99 × 2, 0.54, 0.51 and minority 0.99 × 2, 0.51, 0.33, 0.24.", "The electrons with a U may settle in several states, and this is the lowest that a search found in this cell."]}, "run_times": {"relaxation_and_ground_state": ["The learned potential PET-OMat, first guess at the structure, which DFT may not use (13 atoms): 8 s on 4 vCPUs (AMD EPYC).", "r²SCAN+U single point, 5 runs (13 atoms, spin-polarised): from 21 s (4×4×4 k-mesh) to 6.0 min (6×6×6 k-mesh, light settings) on 4 vCPUs (AMD EPYC), summing to 14 min.", "r²SCAN+U single point, 2 runs (26 atoms, 108 k-points, spin-polarised, light settings): 1.9 min each on 16 vCPUs (AMD EPYC).", "r²SCAN+U search for the lowest filling of the orbitals, 3 runs (spin-polarised, light settings): from 12 s (26 atoms, 16 k-points) to 57 s (13 atoms, 16 k-points) on 4 vCPUs (AMD EPYC), summing to 2.0 min.", "r²SCAN+U single point, 21 runs: from 7 s (13 atoms, 4×4×4 k-mesh, light settings) to 58 s (13 atoms, 4×4×4 k-mesh, spin-polarised) on 4 vCPUs (AMD EPYC), summing to 6.8 min.", "r²SCAN+U single point, 2 runs (spin-polarised): 20 s (26 atoms, 200 k-points) and 77 s (13 atoms, 6×6×6 k-mesh, light settings) on 16 vCPUs (AMD EPYC).", "r²SCAN+U relaxation (13 atoms, 4×4×4 k-mesh, spin-polarised, 5 steps): 16 s on 4 vCPUs (AMD EPYC).", "r²SCAN+U relaxation, 2 runs (spin-polarised): 15 s (26 atoms, 32 k-points, 5 steps) and 48 s (13 atoms, 320 k-points, 8 steps) on 16 vCPUs (AMD EPYC).", "r²SCAN+U single point with band energies, 2 runs (26 atoms, 200 k-points, spin-polarised): 24 s (bands at 13 k-points) and 33 s (bands at 47 k-points) on 16 vCPUs (AMD EPYC).", "Together these used 3.5 vCPU-hours."]}}